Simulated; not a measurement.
{"formula": "RbF", "space_group": "Fm-3m", "property": "the optical frequencies, with the atoms that move in each", "method": {"name": "lattice dynamics at Γ, starting from the crystal as relaxed in r²SCANh", "program": "our DFT code", "run_in": "r²SCANh", "as_run": ["Our DFT code calculated the vibrations at Γ by perturbation theory in r²SCANh, for the relaxed crystal."], "in_general": "The harmonic frequencies at the zone centre of the primitive cell are calculated in the ground state's own method and magnetic order, for a metal or an insulator. They leave out the longitudinal shift, anharmonicity and the rest of the zone, so they can't show that a crystal is stable. Against 15 or more crystals' measurements, r²SCAN's and HSE06's highest frequency was typically 2 or 3% off, more if soft. Our DFT code gives the force constants, or VASP the forces on displaced atoms, from which our own scripts take them. The scripts impose the crystal's symmetry and the acoustic sum rule, and find the modes."}, "notes": ["Our DFT code calculated the vibrations at Γ by perturbation theory in r²SCANh, for the relaxed crystal."], "values": {"lowest_optical_vibration_at_Γ_in_cm⁻¹": 159, "highest_vibration_at_Γ_without_the_longitudinal_shift_in_cm⁻¹": 159}, "structure": {"cell": {"a": 5.624}, "sites": [["Rb", "4a", 0, 0, 0], ["F", "4b", 0.5, 0.5, 0.5]], "relaxed_in": "r²SCANh", "starting_structure": "a measured one from the Crystallography Open Database"}, "notes_on_the_results": {"notes": ["Optical vibrations at Γ in cm⁻¹: 159 (×3). Its kinetic energy is 82% F and 18% Rb. In a polar crystal these are the transverse frequencies.", "Each element's frequency in cm⁻¹, if one of its atoms moved in every primitive cell, all in step, with the other atoms held, as a root mean square over sites and directions: Rb 68 and F 144. That leaves out the forces between an atom and its own copies, the nearest 4.0 Å away, so an atom that moved alone could be far faster. The root mean square of all the frequencies at Γ, with the three acoustic ones as zero, is 113 cm⁻¹."]}, "run_times": {"this_calculation": ["Our DFT code, r²SCANh DFPT Γ-point phonons with their ground state (2 atoms, 6×6×6 k-mesh): 14 s on 16 vCPUs (Intel Xeon)."]}}